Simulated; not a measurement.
{"formula": "CaCoSn2", "space_group": "Cmcm", "property": "Mössbauer parameters", "of": {"nucleus": "119Sn"}, "method": {"name": "r²SCAN", "program": "dft", "known_error": "In our tests its isomer shifts missed 27 measured ones by 0.12 mm/s on average, and its splittings were typically a quarter off, and too large for tin(II)."}, "notes": ["The parameters are for atoms at rest. Velocities are for the γ ray of 23.87 keV. The splitting has the sign of eQVzz, for the excited level's tabulated quadrupole moment Q of −132 mb (Stone, IAEA, INDC(NDS)-0833, 2021).", "The hyperfine field rests on the calculated magnetic order, leaves out its orbital and dipolar parts, and isn't given as a value. At Sb in Pd₂MnSb it was 15% too large (Phys. Rev. C 13, OSTI 7362589).", "The isomer shift is against CaSnO₃ or SnO₂, from the density at the nucleus by a straight line that is fitted to the measured shifts of 27 sites. How well it ranks similar crystals hasn't been tested.", "Spin–orbit coupling is left out, which can move the gradients at and beside Sn. In our tests it moved some heavy elements' by next to nothing, and Bi's in Bi₂Se₃ by over half.", "The gradients are those of the magnetic state, whose order, uneven filling of the orbitals or slight distortion can give a site a gradient or an asymmetry that the structure's symmetry forbids.", "The remaining notes are on the crystal's structure and ground state.", "r²SCAN puts the magnetic metals Cr, Fe and Co too low in energy beside many of their compounds, so one that has been made can seem unstable, most of all where that element is among its competing phases."], "caution": "The crystal's structure or ground state is in some doubt; see the notes after the results.", "structure": {"cell": {"a": 4.197, "b": 11.048, "c": 7.338}, "sites": [["Ca", "4c", 0, 0.0615, 0.25], ["Co", "4c", 0, 0.7871, 0.25], ["Sn", "8f", 0, 0.3491, 0.049]], "relaxed_in": "r²SCAN", "starting_structure": "a calculated one from the Alexandria database"}, "values": {"sites": {"Sn": {"isomer_shift_mm_per_s": 1.88, "quadrupole_splitting_mm_per_s": -1.25, "Vzz_1e21_V_per_m2": 14.9, "asymmetry": 0.29, "Vzz_axis": "along b", "contact_hyperfine_field_T": null}}}, "ground_state": {"method": "r²SCAN", "program": "dft", "energy_above_hull_meV_per_atom": 105, "magnetic_order": "antiferromagnetic"}, "notes_on_the_results": {"notes": ["At Sn the calculation gives a contact hyperfine field of size 5.7 T.", "By Löwdin's projections, Sn's valence shell holds 1.42 s and 2.91 p electrons, of which the p orbital along the axis of Vzz holds 0.88 electrons, and the two across it 1.02 each on average. These counts move charge from anions to cations, so they compare only between sites with like neighbours, and to about 0.03 electron. In our tests an imbalance of under 0.2 electron followed the gradient poorly. In a few test crystals an s electron was worth about +3.6 mm/s of shift, and a p electron −0.4.", "The remaining notes are on the crystal's structure and ground state.", "Only some starts reach its moments, and DFT often gives such a metal moments that the real one lacks, so this one's may not be real."]}, "run_times": {"this_property": ["r²SCAN single point with electric field gradients, 2 runs (16 atoms, spin-polarised): 70 s (270 k-points) and 1.9 min (528 k-points) on 16 vCPUs (AMD EPYC).", "r²SCAN single point (16 atoms, 270 k-points, spin-polarised): 77 s on 16 vCPUs (AMD EPYC).", "Together these used 70 vCPU-minutes."]}}